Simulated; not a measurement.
{"formula": "SrMnPdAs2", "space_group": "I-4m2", "property": "orbital make-up of the electronic states", "method": {"name": "r²SCAN, with Löwdin's projections of the states", "program": "our DFT code", "known_error": "In our tests on 61 crystals, our DFT code and VASP agreed within 0.05 eV on a centre and 1 point on a share nine times in ten, but another choice of orbitals often changes a share by 10 to 60% of itself, and typically moves a centre by 0.1 eV, or by 0.3 for an early metal's d and 0.7 for a metal's p."}, "notes": ["Our DFT code projects the states on free atoms' orbitals, made orthogonal by Löwdin's method, and our own script averages over energy, so counts and shares are approximate.", "A shell's centre is the mean energy of the middle 80% of its filled states, over all its element's atoms, and its marks are the means around their 10% and 90% points. Its count includes its share of the bonds, so a formally empty shell has one too.", "Energies are from the Fermi level, and states are counted down to −12 eV, or −17 for As 4s and As 4p. A shell may have gaps between its marks, so its centre is a mean and needn't be a level. Weight in a distant band can pull a mark far out, and the centre too.", "Densities of states are of both spins, and are converged to about 5%, except beside narrow peaks and in dips. Those at the Fermi level are averaged over about 0.1 eV, so beside a steep edge they take in its tail.", "The rest of the states lies in shells that aren't named, such as most elements' outer s, or in no orbital, as between the atoms. Most metals' empty p shells aren't projected on, so their neighbours' counts and shares take in part of that weight.", "The empty d shell of Sr is projected on for the shares, and not for the counts.", "The d shell of Sr is wide enough to take in part of the neighbours' states, so its weight at the Fermi level can be too high.", "The remaining notes are on the crystal's structure and ground state.", "r²SCAN can give a metal moments that are too large, or that the real one lacks, and can choose the wrong order."], "caution": "The crystal's structure or ground state is in some doubt; see the notes after the results.", "values": {"filled_shells": {"Mn 3d": {"electrons_per_atom": 5.6, "centre_eV": -3.24, "lower_mark_eV": -4.7, "upper_mark_eV": -1.2}, "Pd 4d": {"electrons_per_atom": 9.3, "centre_eV": -3.33, "lower_mark_eV": -5.0, "upper_mark_eV": -1.3}, "As 4s": {"electrons_per_atom": 1.7, "centre_eV": -11.35, "lower_mark_eV": -12.2, "upper_mark_eV": -6.2}, "As 4p": {"electrons_per_atom": 4.1, "centre_eV": -3.41, "lower_mark_eV": -5.4, "upper_mark_eV": -0.7}}, "states_at_the_fermi_level_per_eV_per_atom": 0.39, "mean_states_per_eV_per_atom_in_ranges_from_the_fermi_level": {"−1.5 to 0 eV": 0.53, "−0.3 to 0 eV": 0.48, "0 to 0.3 eV": 0.33, "0 to 1.5 eV": 0.44}, "shares_at_the_fermi_level_percent": {"As 4p": 45, "Mn 3d": 18, "Pd 4d": 18, "Sr 4d": 10, "As 4s": 3, "the rest": 6}, "states_at_the_fermi_level_per_eV_per_atom_of_its_element": {"Sr 4d": 0.19, "Mn 3d": 0.36, "Pd 4d": 0.36, "As 4s": 0.027, "As 4p": 0.44}}, "structure": {"cell": {"a": 4.208, "c": 11.728}, "sites": [["Sr", "2a", 0, 0, 0], ["Mn", "2c", 0, 0.5, 0.25], ["Pd", "2d", 0, 0.5, 0.75], ["As", "4e", 0, 0, 0.3712]], "relaxed_in": "r²SCAN", "starting_structure": "a calculated one from the Alexandria database"}, "ground_state": {"method": "r²SCAN", "program": "our DFT code", "energy_above_hull_meV_per_atom": 53, "magnetic_order": "antiferromagnetic"}, "notes_on_the_results": {"notes": ["Within 1.5 eV of the Fermi level the density of states, per eV and atom and averaged over about 0.1 eV, is highest (0.78) at +1.25 eV. Within 1.5 eV of the Fermi level it is lowest (0.31) at +0.75 eV.", "The remaining notes are on the crystal's structure and ground state.", "In its magnetic order, a distortion shifts atoms by up to 0.06 Å, which is averaged out in the structure that is given."]}, "run_times": {"this_property": ["Our DFT code, r²SCAN single point with density of states, 2 runs (20 atoms, 243 k-points, 768-point k-mesh for the density of states, spin-polarised): 3.5 to 4.0 min each on 16 vCPUs (AMD EPYC).", "Of these, the runs added for the analysis of the shells (methods run: r²SCAN) used 65 vCPU-minutes.", "Of these, the runs added for the analysis of the Fermi level (methods run: r²SCAN) used 56 vCPU-minutes.", "A calculation may also rest on runs that weren't added for it."]}}